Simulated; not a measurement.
{"material": "amorphous Si₇₀N₁₉H₁₁ at 2.304 g/cm³", "nominal_atomic_percent": {"H": 11.0, "N": 19.0, "Si": 70.0}, "how_its_cells_were_made": "Learned potentials (NEPs) cooled 6 melts of about 107 atoms (starting temperature 3000 to 3600 K) at 6.6 to 29 K/ps, at the stated density. Of several coolings of each, the amorphous one of lowest energy was annealed by the learned potential PET-MAD. The amorphous ones were 6 from NEP89. VASP, in r²SCAN+rVV10 without spin, then relaxed each glass's atoms at 0 K. Springs hindered gas molecules from forming while it was hot. The density is an input. So fast a quench leaves far more dangling bonds than a real film has, and the composition may really crystallise or unmix.", "cell": "Number 6 of 6. One cell's values scatter about the glass's.", "atoms_in_the_cell": {"H": 11, "N": 21, "Si": 75}, "structure": {"method": "A learned potential's quench, last relaxed in r²SCAN+rVV10 by our DFT code.", "cubic_cell_side_angstrom": 12.023, "positions_angstrom": {"H": [[2.12, 3.3, 11.28], [1.1, 1.1, 2.1], [5.23, 9.17, 11.08], [2.89, 2.11, 10.69], [8.11, 10.38, 9.06], [7.5, 0.78, 6.95], [8.58, 3.9, 8.78], [4.09, 7.26, 3.93], [4.21, 3.63, 9.74], [5.91, 10.18, 7.74], [5.86, 9.71, 3.56]], "N": [[6.03, 2.65, 8.17], [6.1, 11.85, 2.11], [5.24, 2.58, 1.42], [7.17, 7.38, 11.12], [1.41, 10.34, 2.29], [8.69, 5.11, 11.04], [6.26, 5.12, 9.63], [3.94, 10.93, 9.29], [7.75, 0.4, 11.99], [4.91, 0.34, 11.7], [4.07, 9.8, 1.58], [6.19, 4.96, 0.3], [4.87, 0.4, 6.96], [6.48, 0.25, 9.32], [2.42, 11.31, 11.84], [8.12, 3.25, 1.05], [4.84, 7.26, 0.79], [6.42, 2.58, 10.88], [6.82, 9.2, 1.17], [2.92, 1.38, 9.98], [3.41, 0.46, 2.22]], "Si": [[10.12, 2.88, 6.53], [1.65, 6.87, 5.89], [8.53, 8.76, 1.37], [10.66, 2.49, 3.09], [3.54, 11.95, 10.68], [1.32, 4.12, 8.21], [4.88, 0.86, 1.38], [4.68, 2.16, 7.17], [10.06, 6.19, 4.52], [12.01, 9.87, 1.31], [10.55, 5.49, 1.72], [2.73, 5.94, 7.71], [7.74, 0.3, 1.74], [10.59, 1.05, 5.02], [1.63, 9.41, 3.84], [0.01, 7.3, 1.29], [11.8, 4.87, 9.92], [0.3, 3.53, 6.09], [9.64, 6.06, 9.89], [8.84, 6.78, 2.61], [7.23, 3.91, 4.37], [3.3, 3.47, 3.96], [6.79, 5.99, 3.36], [9.35, 11.75, 11.7], [2.8, 11.01, 1.49], [5.68, 3.51, 9.61], [8.66, 9.11, 5.33], [5.99, 8.28, 11.98], [6.5, 3.29, 0.43], [1.91, 7.3, 2.72], [3.94, 3.81, 1.8], [11.57, 4.55, 3.76], [11.64, 11.25, 6.97], [7.29, 1.43, 8.27], [1.03, 9.27, 9.69], [5.71, 10.14, 2.15], [0.78, 10.96, 11.33], [3.13, 9.5, 5.85], [4.58, 7.71, 5.28], [5.32, 11.41, 8.33], [11.42, 0.89, 11.51], [9.28, 2.58, 8.71], [1.74, 5.31, 4.06], [3.89, 7.5, 9.07], [3.01, 9.63, 8.44], [4.75, 5.65, 6.55], [1.81, 3.8, 0.63], [7.07, 5.67, 11.04], [6.41, 0.82, 10.94], [9.21, 10.09, 10.03], [9.75, 8.19, 7.22], [9.79, 10.91, 4.28], [3.42, 8.2, 1.11], [5.1, 3.64, 5.38], [6.91, 7.56, 5.17], [11.43, 7.58, 5.76], [11.72, 9.8, 5.09], [2.42, 7.69, 10.96], [9.41, 4.0, 0.14], [2.97, 1.1, 3.85], [1.05, 5.89, 11.68], [10.7, 2.83, 10.54], [0.22, 2.05, 1.38], [0.91, 1.4, 5.11], [2.55, 2.05, 8.41], [5.28, 5.76, 1.52], [9.68, 10.7, 1.87], [8.85, 8.03, 11.11], [8.37, 6.4, 7.8], [1.64, 0.36, 7.07], [10.98, 9.65, 8.61], [8.36, 2.51, 2.61], [3.63, 11.83, 5.84], [6.02, 6.33, 8.4], [8.78, 4.81, 5.95]]}}, "density": {"method": "It's an input.", "g_per_cm3": 2.3}, "pressure": {"method": "The static pressure at that density, in r²SCAN+rVV10 by our DFT code.", "known_error": "It was within 1.5 GPa of VASP's in 19 films. It depends on the quench, and isn't a prediction of a deposited film's stress.", "gpa": -1.8}, "thermal_conductivity": {"method": "Calculated by the harmonic theory of Allen and Feldman, in r²SCAN+rVV10 without spin, by our plane-wave PAW DFT code. That relaxed the cell's atoms again at its volume, to 0.003 eV/Å, and found its force constants by perturbation theory, at 500 eV and the k-point (¼, ¼, ¼). They were interpolated to 4×4×4 wavevectors. The long-ranged forces of the Born charges are left out in this cell, where the filled and empty levels at that k-point, which may be a defect's, lie within 0.5 eV, and the levels there are smeared by 0.05 eV. A mode's diffusivity sums its couplings to the others by the heat flux, and we gave that sum's delta function a Gaussian's standard deviation of 1.2 meV, which is four spacings of the lower half of the modes. The modes have Bose–Einstein statistics, and the structure is frozen at every temperature. Anharmonicity, the long free paths of sound waves, any electrons' heat and a film's interfaces are left out.", "known_error": "It failed its check, and can read far too low. For 17 films of silicon nitride, silicon and carbon at room temperature, it gave a median 0.7 of the measured value, and 0.4 to 1.0 for eight in ten. It told them apart no better than one constant does. Hydrogenated silicon came out at a third of the measured value, and a bulk diamond-like carbon at under a tenth. Three carbon films read 0.8 to 1.5 at room temperature, and 0.4 to 0.9 at 100 K.", "at_300_k_w_per_m_k": 0.704, "along_x_y_and_z_at_300_k_w_per_m_k": [0.748, 0.738, 0.625], "by_temperature_w_per_m_k": {"100 K": 0.39, "150 K": 0.531, "200 K": 0.617, "250 K": 0.67, "300 K": 0.704, "400 K": 0.743, "500 K": 0.763, "600 K": 0.775}}, "run_times": ["r²SCAN+rVV10 relaxation, perturbation theory and Allen–Feldman sums in our DFT code (107 atoms): 686 s on 16 vCPUs (AMD EPYC)."]}